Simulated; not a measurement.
{"series": "H going under IrAl(110)", "what_changes": "the coverage", "about": "These values are gathered from the members' own records, and the series may have further members that aren't given here. A pair of members is compared in the methods that have both. The methods disagree on it if two put it in opposite orders, each by more than any stated margin, and it's otherwise too close to tell if one is within that margin. Signs are counted likewise. A percentage is null where the mean size is within the margin. Agreement between methods doesn't show that they're right.", "quantities": [{"quantity": "the shallow state's energy over that on the face, in eV", "methods_and_checks": ["Plane-wave PAW DFT in VASP 6.6.1, with its usual datasets at 450 eV. rev-vdW-DF2 made the structures, from the proposals of the learned potential PET-MAD. RPBE, BEEF-vdW and r²SCAN+rVV10 are single points on those, with all lengths scaled to each one's own lattice. The face is an ideal one, in a small cell with no other defect, and energies are electronic unless they say otherwise. The shallow zone is the first 2 to 3 Å under the face, and the deep one the next as many. The values are for one atom going under, while any others stay on the face. Our check against measurements, mostly quoted ones, had only lone atoms in pure metals, with no halogen and only two on a lattice site. It added the interstitials' zero-point energies. For the deepest H's energy against the enthalpy of solution in the bulk, in 14 cases (H), rev-vdW-DF2 was off by a mean 0.11 eV (24% of their mean size), and by 21% in the changes between them, which met our mark. The first figure is 42% in RPBE, 52% in BEEF-vdW and 23% in r²SCAN+rVV10. For the face's state against the deepest, beside the enthalpy of segregation, in 15 cases (C, S, Si and H), rev-vdW-DF2 was off by a mean 0.29 eV (23% of their mean size), and by 56% in the changes between them, which missed our mark. The first figure is 25% in RPBE, 25% in BEEF-vdW and 30% in r²SCAN+rVV10. Those on a lattice site were off by 0.70 eV (50%) and 0.75 eV (79%), against measurements that we had marked beforehand as weak. For the barriers against measured ones, most of which are of diffusion in the bulk and were set beside the inner hop's, in 15 cases (C, H, N and O), rev-vdW-DF2 was off by a mean 0.24 eV (18% of their mean size), and by 34% in the changes between them, which missed our mark. The first figure is 17% in RPBE, 19% in BEEF-vdW and 19% in r²SCAN+rVV10."], "members": [{"member": "2.0 on each nm²", "rev-vdW-DF2": 1.38, "RPBE": 1.41, "BEEF-vdW": 1.43, "r²SCAN+rVV10": 1.53}, {"member": "9.8 on each nm²", "rev-vdW-DF2": 1.23, "RPBE": 1.26, "BEEF-vdW": 1.29, "r²SCAN+rVV10": 1.37}], "agreement": {"margin": 0.05, "all methods": {"on_each_member's_sign": {"agree": 2, "disagree": 0}, "on_each_pair's_order": {"agree": 1, "disagree": 0}}, "RPBE against rev-vdW-DF2": {"on_each_member's_sign": {"agree": 2, "disagree": 0}, "on_each_pair's_order": {"agree": 1, "disagree": 0}, "mean_difference": 0.03, "mean_absolute_difference_as_percent_of_the_mean_size": 2.3, "mean_absolute_difference_in_changes_between_members_as_percent_of_their_mean_size": 0.0}, "BEEF-vdW against rev-vdW-DF2": {"on_each_member's_sign": {"agree": 2, "disagree": 0}, "on_each_pair's_order": {"agree": 1, "disagree": 0}, "mean_difference": 0.055, "mean_absolute_difference_as_percent_of_the_mean_size": 4.2, "mean_absolute_difference_in_changes_between_members_as_percent_of_their_mean_size": 6.7}, "r²SCAN+rVV10 against rev-vdW-DF2": {"on_each_member's_sign": {"agree": 2, "disagree": 0}, "on_each_pair's_order": {"agree": 1, "disagree": 0}, "mean_difference": 0.145, "mean_absolute_difference_as_percent_of_the_mean_size": 11.1, "mean_absolute_difference_in_changes_between_members_as_percent_of_their_mean_size": 6.7}}}, {"quantity": "the deep state's energy over that on the face, in eV", "methods_and_checks": ["Plane-wave PAW DFT in VASP 6.6.1, with its usual datasets at 450 eV. rev-vdW-DF2 made the structures, from the proposals of the learned potential PET-MAD. RPBE, BEEF-vdW and r²SCAN+rVV10 are single points on those, with all lengths scaled to each one's own lattice. The face is an ideal one, in a small cell with no other defect, and energies are electronic unless they say otherwise. The shallow zone is the first 2 to 3 Å under the face, and the deep one the next as many. The values are for one atom going under, while any others stay on the face. Our check against measurements, mostly quoted ones, had only lone atoms in pure metals, with no halogen and only two on a lattice site. It added the interstitials' zero-point energies. For the deepest H's energy against the enthalpy of solution in the bulk, in 14 cases (H), rev-vdW-DF2 was off by a mean 0.11 eV (24% of their mean size), and by 21% in the changes between them, which met our mark. The first figure is 42% in RPBE, 52% in BEEF-vdW and 23% in r²SCAN+rVV10. For the face's state against the deepest, beside the enthalpy of segregation, in 15 cases (C, S, Si and H), rev-vdW-DF2 was off by a mean 0.29 eV (23% of their mean size), and by 56% in the changes between them, which missed our mark. The first figure is 25% in RPBE, 25% in BEEF-vdW and 30% in r²SCAN+rVV10. Those on a lattice site were off by 0.70 eV (50%) and 0.75 eV (79%), against measurements that we had marked beforehand as weak. For the barriers against measured ones, most of which are of diffusion in the bulk and were set beside the inner hop's, in 15 cases (C, H, N and O), rev-vdW-DF2 was off by a mean 0.24 eV (18% of their mean size), and by 34% in the changes between them, which missed our mark. The first figure is 17% in RPBE, 19% in BEEF-vdW and 19% in r²SCAN+rVV10."], "members": [{"member": "2.0 on each nm²", "rev-vdW-DF2": 1.89, "RPBE": 1.86, "BEEF-vdW": 1.9, "r²SCAN+rVV10": 2.08}, {"member": "9.8 on each nm²", "rev-vdW-DF2": 1.73, "RPBE": 1.73, "BEEF-vdW": 1.76, "r²SCAN+rVV10": 1.93}], "agreement": {"margin": 0.05, "all methods": {"on_each_member's_sign": {"agree": 2, "disagree": 0}, "on_each_pair's_order": {"agree": 1, "disagree": 0}}, "RPBE against rev-vdW-DF2": {"on_each_member's_sign": {"agree": 2, "disagree": 0}, "on_each_pair's_order": {"agree": 1, "disagree": 0}, "mean_difference": -0.015, "mean_absolute_difference_as_percent_of_the_mean_size": 0.8, "mean_absolute_difference_in_changes_between_members_as_percent_of_their_mean_size": 18.7}, "BEEF-vdW against rev-vdW-DF2": {"on_each_member's_sign": {"agree": 2, "disagree": 0}, "on_each_pair's_order": {"agree": 1, "disagree": 0}, "mean_difference": 0.02, "mean_absolute_difference_as_percent_of_the_mean_size": 1.1, "mean_absolute_difference_in_changes_between_members_as_percent_of_their_mean_size": 12.5}, "r²SCAN+rVV10 against rev-vdW-DF2": {"on_each_member's_sign": {"agree": 2, "disagree": 0}, "on_each_pair's_order": {"agree": 1, "disagree": 0}, "mean_difference": 0.195, "mean_absolute_difference_as_percent_of_the_mean_size": 10.8, "mean_absolute_difference_in_changes_between_members_as_percent_of_their_mean_size": 6.2}}}, {"quantity": "the barrier from the shallow state to the deep state, in eV", "methods_and_checks": ["Plane-wave PAW DFT in VASP 6.6.1, with its usual datasets at 450 eV. rev-vdW-DF2 made the structures, from the proposals of the learned potential PET-MAD. RPBE, BEEF-vdW and r²SCAN+rVV10 are single points on those, with all lengths scaled to each one's own lattice. The face is an ideal one, in a small cell with no other defect, and energies are electronic unless they say otherwise. The shallow zone is the first 2 to 3 Å under the face, and the deep one the next as many. The values are for one atom going under, while any others stay on the face. Our check against measurements, mostly quoted ones, had only lone atoms in pure metals, with no halogen and only two on a lattice site. It added the interstitials' zero-point energies. For the deepest H's energy against the enthalpy of solution in the bulk, in 14 cases (H), rev-vdW-DF2 was off by a mean 0.11 eV (24% of their mean size), and by 21% in the changes between them, which met our mark. The first figure is 42% in RPBE, 52% in BEEF-vdW and 23% in r²SCAN+rVV10. For the face's state against the deepest, beside the enthalpy of segregation, in 15 cases (C, S, Si and H), rev-vdW-DF2 was off by a mean 0.29 eV (23% of their mean size), and by 56% in the changes between them, which missed our mark. The first figure is 25% in RPBE, 25% in BEEF-vdW and 30% in r²SCAN+rVV10. Those on a lattice site were off by 0.70 eV (50%) and 0.75 eV (79%), against measurements that we had marked beforehand as weak. For the barriers against measured ones, most of which are of diffusion in the bulk and were set beside the inner hop's, in 15 cases (C, H, N and O), rev-vdW-DF2 was off by a mean 0.24 eV (18% of their mean size), and by 34% in the changes between them, which missed our mark. The first figure is 17% in RPBE, 19% in BEEF-vdW and 19% in r²SCAN+rVV10."], "members": [{"member": "2.0 on each nm²", "rev-vdW-DF2": 0.81, "RPBE": 0.76, "BEEF-vdW": 0.75, "r²SCAN+rVV10": 0.84}, {"member": "9.8 on each nm²", "rev-vdW-DF2": 0.75, "RPBE": 0.73, "BEEF-vdW": 0.72, "r²SCAN+rVV10": 0.81}], "agreement": {"margin": 0.05, "all methods": {"on_each_member's_sign": {"agree": 2, "disagree": 0}, "on_each_pair's_order": {"agree": 0, "disagree": 0, "too_close_to_tell": 1}}, "RPBE against rev-vdW-DF2": {"on_each_member's_sign": {"agree": 2, "disagree": 0}, "on_each_pair's_order": {"agree": 0, "disagree": 0, "too_close_to_tell": 1}, "mean_difference": -0.035, "mean_absolute_difference_as_percent_of_the_mean_size": 4.5, "mean_absolute_difference_in_changes_between_members_as_percent_of_their_mean_size": 50.0}, "BEEF-vdW against rev-vdW-DF2": {"on_each_member's_sign": {"agree": 2, "disagree": 0}, "on_each_pair's_order": {"agree": 0, "disagree": 0, "too_close_to_tell": 1}, "mean_difference": -0.045, "mean_absolute_difference_as_percent_of_the_mean_size": 5.8, "mean_absolute_difference_in_changes_between_members_as_percent_of_their_mean_size": 50.0}, "r²SCAN+rVV10 against rev-vdW-DF2": {"on_each_member's_sign": {"agree": 2, "disagree": 0}, "on_each_pair's_order": {"agree": 0, "disagree": 0, "too_close_to_tell": 1}, "mean_difference": 0.045, "mean_absolute_difference_as_percent_of_the_mean_size": 5.8, "mean_absolute_difference_in_changes_between_members_as_percent_of_their_mean_size": 50.0}}}]}